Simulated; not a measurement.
{"formula": "Sr2Cu2O5", "space_group": "Pbam", "property": "core-level shift in X-ray photoemission", "of": {"line": "O 1s", "reference": "IrO₂, in space group 136"}, "method": {"name": "r²SCAN without spin–orbit coupling, with a core electron lifted to the Fermi level on one atom in a supercell of 72 atoms, and the valence electrons relaxed (ΔSCF). Our own script subtracts the reference crystal's result", "program": "VASP 6.6.1", "known_error": "In our tests on 43 lines of metals it missed the measured shifts by 0.3 eV on average, and Pd's and Pt's in intermetallics were about 0.6 too high."}, "notes": ["The sites of O are numbered as the structure lists them, and a value without a site is the mean over its atoms.", "A positive shift is a higher binding energy than the reference's. The initial-state part is from the level's depth in the ground state, and the screening part is positive where the hole is screened less well than in the reference. Satellites, vibrations and surfaces are left out.", "The level's depth is from the crystal's own cell, and the screening part from two runs of the supercell with the same settings, with the hole and without. There the hole's atom is a species of its own, and the others may have softer PAW files.", "The reference was calculated at its measured structure."], "caution": "The crystal's structure or ground state is in some doubt; see the notes after the results.", "values": {"binding_energy_from_the_fermi_level_eV": 527.33, "binding_energy_shift_eV": -2.67, "initial_state_part_eV": -2.75, "screening_part_eV": 0.08, "binding_energy_from_the_fermi_level_by_site_eV": {"O1": 527.24, "O2": 527.44, "O3": 527.26}, "binding_energy_shift_by_site_eV": {"O1": -2.76, "O2": -2.56, "O3": -2.74}, "initial_state_part_by_site_eV": {"O1": -3.02, "O2": -2.56, "O3": -2.81}, "screening_part_by_site_eV": {"O1": 0.26, "O2": 0.0, "O3": 0.07}, "counted_from": "the Fermi level", "reference_counted_from": "the Fermi level"}, "structure": {"cell": {"a": 5.481, "b": 10.898, "c": 3.695}, "sites": [["Sr", "4g", 0.2168, 0.1348, 0], ["Cu", "4h", 0.2436, 0.3783, 0.5], ["O", "2b", 0, 0, 0.5], ["O", "4g", 0.2022, 0.4027, 0], ["O", "4h", 0.0105, 0.732, 0.5]], "relaxed_in": "r²SCAN", "starting_structure": "a calculated one from the Materials Project"}, "ground_state": {"method": "r²SCAN", "program": "our DFT code", "energy_above_hull_meV_per_atom": 55, "magnetic_order": "none"}, "notes_on_the_results": {"notes": ["The remaining notes are on the crystal's structure and ground state.", "Learned potentials relaxed some other structures of this formula and put them higher, and DFT didn't calculate them, so one may still be lower.", "By the formula's charges, there are holes on its Cu or its anions, which r²SCAN may spread too far. So the real crystal may have moments or a gap, as most other salts with such holes do in our calculations."]}, "run_times": {"this_property": ["VASP, r²SCAN ground state with its core levels, 2 runs: 61 s (6 atoms, 1,408 k-points) and 4.7 min (18 atoms, 420 k-points) on 16 vCPUs (AMD EPYC).", "VASP, r²SCAN ΔSCF core-level binding energy from a ground state and a core-hole run, 4 runs: from 15 min (48 atoms, 75 k-points) to 32 min (72 atoms, 32 k-points) on 16 vCPUs, summing to 90 min.", "Together these used 26 vCPU-hours.", "Its runs, timed or not, include those on its reference."]}}